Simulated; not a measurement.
{"formula": "YAgTe2", "space_group": "R-3m", "property": "refractive index and optical absorption", "method": {"name": "r²SCAN+rVV10 by independent particles, moved to HSE06's gap, without excitons, local fields, phonons or spin–orbit coupling", "program": "dft", "known_error": "In our tests on 54 crystals with direct gaps over 1.2 eV, it missed the refractive index measured below the gap by 3% on average, while Abbe numbers were about a quarter too high, and absorption near the edge was often only half the measured."}, "notes": ["If p, d or f levels of Te form a band edge, spin–orbit coupling mixes them, which can brighten a weak or forbidden transition, though not one that parity forbids, and can shrink the spread between polarisations.", "The onsets share the error of HSE06's gap. In our tests on 80 compounds of Cu or Ag, HSE06 missed the measured gap by 0.35 eV on average, and was usually too narrow.", "The remaining notes are on the crystal's structure and ground state.", "r²SCAN+rVV10 puts Cu's and Ag's filled d levels too high, so such a compound's gap is typically 0.6 to 1.1 eV too narrow, and can close.", "With spin–orbit coupling a gap in r²SCAN+rVV10 is usually too narrow, so it needn't be nearer the real one than the gap without."], "caution": "Some of these results are doubtful; see the notes after them.", "structure": {"cell": {"a": 4.444, "c": 25.756}, "sites": [["Ag", "3a", 0, 0, 0], ["Y", "3b", 0, 0, 0.5], ["Te", "6c", 0, 0, 0.1015]], "relaxed_in": "r²SCAN+rVV10", "starting_structure": "a calculated one from the Alexandria database"}, "values": {"refractive_index_at_long_wavelengths": 2.55, "electronic_permittivity": 6.49, "refractive_index_at_589_nm": 2.87, "refractive_index_at_589_nm_by_polarisation": {"across c": 2.8, "along c": 3.02}, "birefringence_at_long_wavelengths": 0.21, "birefringence_at_589_nm": 0.214, "abbe_number": null, "onset_of_direct_absorption_at_1_per_μm_eV": 2.74, "onset_above_band_gap_eV": 1.01, "onset_of_direct_absorption_at_10_per_μm_eV": 2.81, "direct_absorption_at_589_nm_per_μm": 0.024, "efficiency_of_an_ideal_solar_cell_0.5_μm_thick_by_direct_absorption_percent": 5.3}, "ground_state": {"method": "r²SCAN+rVV10", "program": "dft", "energy_above_hull_meV_per_atom": 155, "magnetic_order": "none"}, "notes_on_the_results": {"notes": ["Every transition is moved up by 0.48 eV, which makes the least direct gap 2.05 eV, as in HSE06. The band gap in HSE06 is 1.73 eV, and without phonons nothing is absorbed between the two.", "The transition across r²SCAN+rVV10's least direct gap, at Γ, is weak: its Kane energy 2|p|²/m is 0.06 eV, as a mean over polarisations (0.09 across c and 0.00 along c). That is summed over the 2 transitions within about 0.03 eV of the lowest. The first transition at that point whose mean Kane energy is 1 eV or more lies 1.08 eV higher.", "Direct absorption that is under 1 per μm, but can still matter in a thick piece, begins at the least direct gap of 2.05 eV.", "Some polarisation reaches 1 per μm at 2.74 eV, and at 2.86 eV all of them do, a spread of 0.12 eV. By axis, it is first reached at 2.74 eV across c and 2.86 eV along c.", "Up to 9 eV, the mean ε₂, smoothed by 0.1 eV, has peaks of 8.8 at 3.2 eV and 9.6 at 5.4 eV.", "Light of 589 nm lies above the direct gap, so the index there is the real part of a complex one, which we haven't tested and which can change fast with the wavelength. The mean index rises by 0.4267 from 656 to 486 nm, for an Abbe number of 4.4, which doesn't count, since the crystal absorbs at or near those wavelengths.", "Sunlight (AM1.5G) offers 21.5 mA/cm² above the band gap of 1.73 eV, of which a film 500 nm thick on a mirror, with no reflection at its front, absorbs 4.2 by direct transitions. With only the radiative loss of a perfect absorber with that gap, a film's efficiency would be 5.3%. With so indirect a gap a real film also absorbs with a phonon's help, as silicon does, and could be far more efficient.", "Spin–orbit coupling, which is left out, narrows the least direct gap by 0.32 eV, and may move the onsets by as much. The absorption at 589 nm could then be much stronger. A solar cell's efficiency could be far from this one.", "The remaining notes are on the crystal's structure and ground state.", "Another structure of this formula, one from the Materials Project in space group P-42_1m, lies 153 meV per atom below the crystal."]}, "run_times": {"this_property": ["HSE06 single point with band energies (4 atoms, 108 k-points, bands at 3 k-points): 19 s on 16 vCPUs (Intel Xeon).", "r²SCAN+rVV10 single point with independent-particle optics (4 atoms, 196 k-points, 62 bands, k·p interpolation between the k-points): 32 s on 4 vCPUs (Intel Xeon).", "r²SCAN+rVV10 single point with independent-particle optics (4 atoms, 196 k-points, 1 k-point for the optics, 15 empty bands): 20 s on 4 vCPUs (Intel Xeon).", "Together these used 8.5 vCPU-minutes."]}}